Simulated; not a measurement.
{"material": "amorphous As₁₀Se₇₆S₁₄", "family": "infrared chalcogenide glasses", "design": {"base": "Se", "second": "S", "second_percent": 14, "third": "As", "third_percent": 10, "fourth": null, "fourth_percent": 0}, "nominal_atomic_percent": {"As": 10.0, "S": 14.0, "Se": 76.0}, "method": "One cell of this glass, which learned potentials quenched from the melt and DFT then relaxed. One cell's values scatter about the glass's. The melts were cooled under a load, which was chosen to bring six trial glasses near their measured densities. So fast a quench leaves more disorder than a real glass has, and the composition may really crystallise or unmix. VASP then calculated the cells in r²SCAN+rVV10 at one k-point, without spin. A cell counts as relaxed if no force is over 0.15 eV/Å. A learned potential proposes how the ions follow a strain or a field, and directions in which it slides are pinned. That can leave one cell's modulus a fifth too high. The moduli are Voigt's averages, an upper bound. Neighbours are counted within 0.4 Å of the sum of their covalent radii but not across four-membered rings, and their means are over the atoms. The mean bond length averages each kind of bond's median. The formation energy is from the elements' crystals and molecules, whose runs had their own cutoff and k-meshes, with no correction. The electrons' responses are plain r²SCAN's. The spectrum is of independent electrons on a finer mesh, with the empty bands raised by HSE06's shift. Tauc's line is fitted where α is 100,000 to 400,000 per cm. The index is at 1550 nm, from that spectrum alone. The index leaves out the defects' absorption, below the Tauc gap or under 0.25 eV in r²SCAN. A nearly gapless cell's index can be a fifth from the others'.", "check_against_measurements": {"summary": "Against measurements on chalcogenide films and glasses, this method's mean error, and its root-mean-square error in a change, were: density 3% low and 4% (32 cases, and 1 with no value); Young's modulus 14% low and 20% (32 cases); index 7% high and 11% (18 cases); dielectric constant κ 4% high and 24% (8 cases, and 2 with no value); Tauc gap 22% low and 29% (27 cases). Over amorphous materials of all sorts, they were 1% high and 2% for 50 bond lengths, and 1% high and 13% for 53 coordination numbers. Between like materials the Tauc gap did no better than predicting no change. There were too few cases to judge dielectric constant κ. No formation energy or thermal conductivity was compared.", "properties": {"density": {"bar": "met", "least_change_taken_as_resolved": "10%"}, "Young's modulus": {"bar": "missed, with an error in a change of 20%, against a bar of 13% and 44% for predicting no change", "least_change_taken_as_resolved": "22%"}, "refractive index": {"bar": "missed, with an error in a change of 11%, against a bar of 3.5% and 22% for predicting no change", "least_change_taken_as_resolved": "13%"}, "mean bond length": {"bar": "missed, with an error in a change of 2.7% among films, against a bar of 2% and 22% for predicting no change", "least_change_taken_as_resolved": "4%"}, "mean coordination number": {"bar": "missed, with an error in a change of 13% (15% among films), against a bar of 10% and 69% for predicting no change", "least_change_taken_as_resolved": "17%"}}, "failed": {"Tauc gap, between like materials": "an error in a change of 29%, against a bar of 9% and 24% for predicting no change"}}, "atoms_in_the_cell": {"As": 10, "S": 14, "Se": 76}, "density_g_per_cm3": 4.033, "youngs_modulus_gpa": 11.794, "mean_coordination": 2.1, "mean_bond_length_angstrom": 2.341, "formation_energy_ev_per_atom": 0.067, "bulk_modulus_gpa": 12.282, "shear_modulus_gpa": 4.401, "failures": [], "structure_from_the_learned_potential": {"cubic_cell_side_angstrom": 14.42, "positions_angstrom": {"As": [[7.776, 6.163, 9.618], [7.652, 13.965, 0.908], [2.386, 8.045, 6.113], [11.217, 13.804, 4.257], [2.633, 1.713, 13.955], [0.351, 11.61, 1.587], [13.725, 7.331, 9.744], [2.719, 9.274, 2.442], [11.048, 5.362, 10.105], [8.801, 9.961, 11.488]], "S": [[5.142, 3.18, 2.337], [6.709, 12.908, 4.86], [7.953, 4.365, 11.09], [10.754, 12.145, 2.768], [11.42, 7.145, 1.15], [10.134, 1.231, 3.418], [11.702, 0.939, 7.412], [5.48, 0.033, 1.414], [0.343, 5.311, 0.193], [0.841, 1.472, 12.594], [5.725, 1.308, 3.014], [5.507, 8.886, 4.459], [8.462, 13.669, 5.584], [1.559, 8.494, 12.063]], "Se": [[11.195, 0.163, 12.069], [7.703, 5.39, 0.155], [0.785, 9.33, 1.018], [4.391, 4.621, 11.621], [9.6, 10.696, 4.027], [2.232, 1.571, 5.894], [12.933, 2.301, 6.239], [11.636, 7.54, 10.961], [4.176, 10.65, 11.164], [3.093, 0.423, 10.523], [12.78, 10.099, 13.209], [2.664, 7.388, 8.442], [7.784, 11.047, 9.562], [6.905, 8.755, 12.473], [4.298, 0.693, 12.509], [1.128, 6.064, 5.649], [1.415, 3.035, 2.861], [4.433, 8.13, 1.134], [2.992, 13.854, 6.497], [7.78, 10.615, 2.563], [13.239, 12.75, 10.349], [2.137, 14.314, 1.084], [7.467, 6.018, 4.604], [8.256, 0.085, 9.975], [6.11, 1.209, 7.244], [10.713, 2.182, 8.988], [0.625, 6.517, 11.6], [0.272, 12.849, 8.542], [13.179, 0.065, 3.001], [13.062, 4.177, 13.756], [9.333, 5.095, 3.561], [13.767, 1.978, 14.161], [3.568, 11.223, 9.003], [12.677, 7.82, 2.778], [12.017, 2.183, 2.676], [8.018, 1.385, 13.8], [8.057, 8.543, 1.492], [13.13, 8.392, 6.102], [8.024, 1.44, 5.917], [1.321, 10.711, 8.502], [3.718, 5.925, 0.801], [2.89, 12.33, 14.416], [9.041, 11.673, 13.132], [6.018, 5.451, 8.102], [0.229, 5.021, 2.365], [11.087, 12.123, 9.482], [1.848, 5.19, 7.89], [6.854, 12.196, 13.887], [12.089, 10.455, 6.427], [3.395, 2.41, 9.321], [11.678, 7.042, 4.869], [6.753, 4.337, 6.178], [13.145, 5.112, 8.944], [6.686, 9.567, 6.22], [5.841, 11.741, 6.536], [0.594, 2.287, 7.416], [3.515, 3.822, 3.669], [11.277, 9.978, 8.66], [9.169, 5.252, 12.714], [2.255, 4.145, 10.476], [4.299, 7.115, 4.975], [4.115, 6.486, 12.89], [2.723, 12.704, 4.463], [13.103, 12.114, 14.354], [0.081, 10.019, 11.52], [10.137, 8.797, 0.395], [4.014, 11.271, 1.752], [1.13, 11.032, 4.801], [8.566, 3.829, 1.704], [13.477, 11.554, 3.735], [12.09, 1.968, 10.86], [6.576, 12.84, 10.366], [5.365, 8.595, 10.752], [6.841, 1.801, 9.395], [9.663, 5.853, 8.195], [10.356, 1.229, 13.978]]}}, "structure_relaxed_by_dft": {"cubic_cell_side_angstrom": 14.366, "positions_angstrom": {"As": [[7.511, 5.905, 9.793], [7.613, 13.97, 0.833], [2.559, 8.069, 6.104], [11.329, 13.753, 4.164], [2.696, 1.616, 13.774], [0.394, 11.642, 1.648], [13.689, 7.299, 9.788], [2.726, 9.205, 2.463], [10.93, 5.402, 10.231], [8.663, 9.874, 11.482]], "S": [[5.288, 3.221, 2.401], [6.909, 12.944, 4.782], [7.981, 4.097, 11.189], [10.789, 12.127, 2.602], [11.308, 7.104, 1.143], [10.285, 1.33, 3.498], [11.493, 0.823, 7.535], [5.477, 0.029, 1.53], [0.373, 5.394, 0.227], [0.805, 1.463, 12.527], [5.858, 1.339, 3.066], [5.619, 8.894, 4.346], [8.603, 13.714, 5.617], [1.594, 8.401, 12.119]], "Se": [[11.126, 0.248, 12.144], [7.558, 5.349, 0.209], [0.822, 9.372, 1.018], [4.356, 4.492, 11.554], [9.655, 10.699, 3.878], [1.93, 1.555, 5.751], [12.522, 2.162, 6.143], [11.674, 7.547, 11.11], [4.113, 10.565, 10.655], [2.879, 0.393, 10.307], [12.748, 10.143, 13.227], [2.699, 7.362, 8.428], [7.836, 10.887, 9.424], [6.597, 8.954, 12.436], [4.197, 0.428, 12.232], [1.182, 6.177, 5.58], [1.533, 3.119, 2.835], [4.441, 8.138, 1.078], [2.702, 13.855, 6.588], [7.755, 10.663, 2.499], [13.19, 12.595, 10.457], [2.169, 14.187, 1.008], [7.565, 6.044, 4.616], [8.192, 14.366, 9.976], [6.098, 1.231, 7.181], [10.542, 2.162, 9.032], [0.69, 6.428, 11.62], [0.186, 12.755, 8.571], [13.316, 0.115, 3.007], [13.068, 4.186, 13.778], [9.39, 5.086, 3.553], [13.748, 1.975, 14.188], [3.324, 10.808, 8.473], [12.56, 7.791, 2.772], [12.148, 2.231, 2.645], [7.878, 1.459, 13.679], [7.982, 8.583, 1.411], [13.097, 8.413, 6.07], [8.076, 1.528, 5.987], [0.983, 10.517, 8.391], [3.893, 5.864, 0.902], [3.156, 12.236, 0.051], [8.947, 11.682, 13.029], [5.915, 5.359, 8.026], [0.332, 5.113, 2.403], [11.042, 11.96, 9.64], [1.761, 5.225, 7.807], [6.731, 12.233, 13.753], [11.99, 10.461, 6.447], [3.327, 2.402, 9.157], [11.597, 7.062, 4.901], [6.747, 4.314, 6.122], [12.951, 5.139, 8.945], [6.834, 9.597, 6.092], [5.995, 11.748, 6.406], [0.288, 2.422, 7.162], [3.629, 3.795, 3.727], [11.342, 9.857, 8.714], [9.032, 5.316, 12.718], [2.207, 4.123, 10.352], [4.477, 7.122, 4.967], [4.238, 6.334, 12.88], [2.705, 12.597, 4.6], [13.207, 12.186, 14.251], [0.096, 9.904, 11.53], [10.085, 8.781, 0.334], [4.115, 11.192, 1.909], [1.111, 10.9, 4.807], [8.537, 3.825, 1.73], [13.424, 11.494, 3.736], [12.004, 2.006, 10.855], [6.517, 12.645, 10.14], [5.319, 8.476, 10.562], [6.713, 1.68, 9.427], [9.45, 5.95, 8.398], [10.216, 1.437, 13.95]]}}, "run_times": ["melt and quench on a learned NEP in LAMMPS, and an anneal on PET-MAD-S 1.6, 6 runs (100 atoms): 787 to 885 s each on 4 vCPUs (Intel Xeon).", "r²SCAN+rVV10 relaxation in VASP, 6 runs (100 atoms): 703 to 8,028 s each on 16 vCPUs (AMD EPYC, Intel Xeon).", "r²SCAN response to a field in VASP, with no result: 177 s on 16 vCPUs (AMD EPYC).", "r²SCAN+rVV10 elastic constants in VASP, 6 runs (100 atoms): 784 to 10,342 s each on 16 vCPUs (AMD EPYC, Intel Xeon).", "HSE06 levels in VASP, 4 runs (100 atoms): 215 to 1,399 s each on 16 vCPUs (AMD EPYC, Intel Xeon).", "r²SCAN optical spectrum in VASP, 4 runs (100 atoms): 638 to 3,190 s each on 16 vCPUs (AMD EPYC, Intel Xeon).", "r²SCAN response to a field in VASP, 3 runs (100 atoms): 2,208 to 4,276 s each on 16 vCPUs (AMD EPYC).", "r²SCAN+rVV10 force constants in VASP, 3 runs (100 atoms): 806 to 933 s each on 16 vCPUs (AMD EPYC, Intel Xeon)."]}